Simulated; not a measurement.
{"formula": "Mn2Fe21B6", "space_group": "Fm-3m", "property": "Bader charges", "method": {"name": "r²SCAN, with Bader's analysis of the density", "program": "our DFT code", "known_error": "In our tests on over 100 crystals, our DFT code's and VASP's mean charges of an element differed by 0.01 e in the median, and by about 0.3 e at most, in perchlorates, where our DFT code's match a calculation with all the electrons."}, "notes": ["Sites are numbered by element in the order of the structure's list, and are given only where an element's atoms differ by 0.05 e or more.", "A Bader charge is not an oxidation state: in a salt it's usually smaller, and in an alloy it also counts how the atoms share the space.", "Our own script averages the atoms' charges, and gives any maximum of the density on a bond between two like atoms of a non-metal or metalloid to those atoms.", "Electrons between the atoms, as in an electride, count as an atom's unless the density has a maximum there.", "The remaining notes are on the crystal's structure and ground state.", "r²SCAN puts the magnetic metals Cr, Fe and Co too low in energy beside many of their compounds, so one that has been made can seem unstable, most of all where that element is among its competing phases.", "r²SCAN can give a metal moments that are too large, or that the real one lacks, and can choose the wrong order."], "caution": "The crystal's structure or ground state is in some doubt; see the notes after the results.", "structure": {"cell": {"a": 10.677}, "sites": [["Mn", "8c", 0.25, 0.25, 0.25], ["Fe", "4a", 0, 0, 0], ["Fe", "32f", 0.3841, 0.3841, 0.3841], ["Fe", "48h", 0, 0.1715, 0.1715], ["B", "24e", 0.2755, 0, 0]], "relaxed_in": "r²SCAN", "starting_structure": "a calculated one from the Alexandria database"}, "values": {"mean_charges_e": {"Mn": 0.59, "Fe": 0.19, "B": -0.88}, "charges_of_unlike_sites_e": {"Fe1": 0.38, "Fe2": 0.21, "Fe3": 0.17}, "mean_basin_volumes_Å3": {"Mn": 11.9, "Fe": 10.9, "B": 8.7}}, "ground_state": {"method": "r²SCAN", "program": "our DFT code", "energy_above_hull_meV_per_atom": 52, "magnetic_order": "ferrimagnetic", "kind_of_order_is_decided_in_this_method": false}, "notes_on_the_results": {"notes": ["The remaining notes are on the crystal's structure and ground state.", "The magnetic order is undecided, since the lowest states are too close to rank with confidence."]}, "run_times": {"this_property": ["Our DFT code, r²SCAN single point with Bader charges (29 atoms, 7×7×7 k-mesh, spin-polarised): 69 s on 16 vCPUs (AMD EPYC)."]}}